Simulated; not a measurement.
{"formula": "HfRhPtZn", "space_group": "F-43m", "property": "Bader charges", "method": {"name": "r²SCAN, with Bader's analysis of the density", "program": "our DFT code", "known_error": "In our tests on over 100 crystals, our DFT code's and VASP's mean charges of an element differed by 0.01 e in the median, and by about 0.3 e at most, in perchlorates, where our DFT code's match a calculation with all the electrons."}, "notes": ["A Bader charge is not an oxidation state: in a salt it's usually smaller, and in an alloy it also counts how the atoms share the space.", "Our own script averages the atoms' charges, and gives any maximum of the density on a bond between two like atoms of a non-metal or metalloid to those atoms.", "Electrons between the atoms, as in an electride, count as an atom's unless the density has a maximum there.", "The values leave out spin–orbit coupling."], "structure": {"cell": {"a": 6.308}, "sites": [["Hf", "4a", 0, 0, 0], ["Rh", "4c", 0.25, 0.25, 0.25], ["Pt", "4d", 0.75, 0.75, 0.75], ["Zn", "4b", 0.5, 0.5, 0.5]], "relaxed_in": "r²SCAN", "starting_structure": "a calculated one from the Alexandria database"}, "values": {"mean_charges_e": {"Hf": 1.84, "Rh": -0.85, "Pt": -1.39, "Zn": 0.4}, "mean_basin_volumes_Å3": {"Hf": 12.0, "Rh": 18.1, "Pt": 21.1, "Zn": 11.6}}, "ground_state": {"method": "r²SCAN", "program": "our DFT code", "energy_above_hull_meV_per_atom": 66, "magnetic_order": "none"}, "run_times": {"this_property": ["Our DFT code, r²SCAN single point with Bader charges (4 atoms, 15×15×15 k-mesh): 21 s on 4 vCPUs (Intel Xeon)."]}}